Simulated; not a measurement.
{"material": "amorphous Zr₀.₆Ti₀.₄O₂ on GaN", "family": "amorphous insulators on GaN and silicon carbide", "design": {"channel": "GaN", "host": "Zr", "guest": "Ti", "share": 0.4, "nitrogen": 0}, "what": "band alignment of amorphous Zr₀.₆Ti₀.₄O₂ on GaN(0001)", "method": "The line-up is the mean of 10 stacks in r²SCAN, and the insulator's edges are the median of 6 vibrating cells in dielectric-dependent PBE0. All were quenched with the learned potential PET-MAD. The channel's edges are HSE06's, with spin–orbit coupling. The code is our DFT code, but for the channel's lattice and spin–orbit shift and the permittivity, which are VASP's. The interfaces are abrupt, with no interlayer. A stack has a gap if r²SCAN gives it over 0.3 eV at its one k-point. The others are averaged in, and the barriers are unsound if they are the majority. The optical permittivity is from r²SCAN in VASP.", "check_against_measurements": {"summary": "Barriers for holes were compared with 18 photoemission values from three groups, mostly of simple oxides on GaN. A change of insulator within one group's values was 0.63 eV off, against 1.03 eV for predicting no change, but among the metal oxides alone it was hardly better than predicting no change. Barriers for electrons failed the same check (1.6 eV off, no better than no change), and oxynitrides, the interface's own dipole and the other properties are unchecked.", "properties": {"barrier for holes": {"bar": "missed, with an error in a change of 0.63 eV, where 0.5 was allowed and predicting no change gives 1.03", "least_change_taken_as_resolved": "0.65 eV"}}, "failed": {"barrier for electrons": "an error in a change of 1.63 eV, against a bar of 0.50 and 1.60 for predicting no change"}}, "known_limit": "Against 12 measured cases on GaN and SiC, ten of this method's conduction edges were within about 0.8 eV, as often high as low. MgO's was about 3 eV too low, and that of an oxide of Al and Ti 1.5 eV too high. So a change in the barrier for electrons between insulators was no better than predicting none.", "caveats": ["By our own rule, a cell is partly crystallised if its cations' strongest Bragg peak is over half a perfect crystal's. Glassy ones have 0.15 to 0.4 of it, and some lie between.", "The hybrid's gaps of these glasses can miss those of real films by about 2 eV either way. Silica's is 9.9 eV against a measured 8.9 (Afanas'ev and Stesmans, 2000), and MgO's barriers on GaN are 2.3 eV for holes and 0.1 for electrons, against a measured 1.2 and 2.8 (Supardan and colleagues, 2019)."], "against_photoemission": "This very pair wasn't compared. In the check's ZrO₂ on GaN, the insulator's conduction edge over the channel's valence edge is 0.32 eV below one group's measured value, and the barrier for holes is 0.75 eV above one group's measured value. This design may miss by another amount.", "percent_of_stacks_with_a_gap": 100.0, "channel_gap_ev": 3.154, "values": {"electron_barrier_ev": 0.806, "hole_barrier_ev": 1.03, "insulator_gap_ev": 4.989, "density_g_cm3": 4.575, "optical_permittivity": 4.676}, "standard_errors_of_sampling": {"electron_barrier_ev": 0.103, "hole_barrier_ev": 0.08, "insulator_gap_ev": 0.116, "density_g_cm3": 0.095, "optical_permittivity": 0.107}, "partly_crystallised_but_counted_with_the_rest": {"stacks": "0 of 10", "cells_of_the_glass": "0 of 6"}, "definitions": "The barrier for holes is the channel's valence edge less the insulator's, and that for electrons is the insulator's conduction edge less the channel's. By our own rule, the glass's valence edge passes over one filled level for every 20 anions, which in oxides usually puts it 0.2 to 0.7 eV under the highest, and with nitrogen can put it further. Its conduction edge passes over up to as many empty levels that are spread over fewer than ten atoms.", "run_times": ["r²SCAN and HSE06 on the channel's crystal in our DFT code (4 atoms): 11 s on 16 vCPUs (Intel Xeon).", "melt, quench and vibrations of the glass with PET-MAD, 6 runs (105 atoms): 2,204 to 2,506 s each on 4 vCPUs (AMD EPYC).", "r²SCAN relaxation of the glass in our DFT code, 6 runs (105 atoms): 229 to 558 s each on 16 vCPUs (AMD EPYC).", "levels of the glass in our DFT code, once with HSE06 and twice with dielectric-dependent PBE0, 6 runs (105 atoms): 241 to 384 s each on 16 vCPUs (AMD EPYC).", "melt and quench of the insulator on the channel with PET-MAD, 10 runs (282 atoms): 758 to 1,678 s each on 16 vCPUs (AMD EPYC, Intel Xeon).", "r²SCAN relaxation of the stack in our DFT code, 10 runs (372 atoms): 337 to 527 s each on 16 vCPUs (AMD EPYC, Intel Xeon)."]}